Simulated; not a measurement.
{"formula": "BaIn2", "space_group": "Imma", "property": "electric field gradients and quadrupole couplings", "method": {"name": "r²SCAN", "program": "dft", "known_error": "In our tests on 74 crystals, 83 quadrupole couplings of various elements lay typically 10% from the measured ones, and within 25% four times in five, though small ones can be far off."}, "notes": ["The gradients are for atoms at rest. Vzz is the tensor's principal value of largest size. A coupling is the size of eQVzz/h, for the isotope's tabulated quadrupole moment Q (Stone, IAEA, INDC(NDS)-0833, 2021).", "Spin–orbit coupling is left out, which can move the gradients at and beside In. In our tests it moved some heavy elements' by next to nothing, and Bi's in Bi₂Se₃ by over half."], "caution": "Some of these results are doubtful; see the notes after them.", "structure": {"cell": {"a": 5.282, "b": 8.609, "c": 8.602}, "sites": [["Ba", "4e", 0, 0.25, 0.0479], ["In", "8h", 0, 0.0686, 0.661]], "relaxed_in": "r²SCAN", "starting_structure": "a calculated one from the Materials Project"}, "values": {"sites": {"Ba": {"Vzz_1e21_V_per_m2": 4.74, "asymmetry": 0.03, "isotope": "137Ba", "quadrupole_coupling_size_MHz": 27.0, "highest_NQR_line_MHz": 13.5}, "In": {"Vzz_1e21_V_per_m2": -1.93, "asymmetry": 0.53, "Vzz_axis": "at 46° to its shortest bond (to In)", "isotope": "115In", "quadrupole_coupling_size_MHz": 36.0, "highest_NQR_line_MHz": 5.86}}}, "ground_state": {"method": "r²SCAN", "program": "dft", "energy_above_hull_meV_per_atom": 0, "magnetic_order": "none"}, "notes_on_the_results": {"notes": ["By Löwdin's projections, In's p orbital along the axis of Vzz holds 0.74 electrons, and the two across it 0.69 each on average. These counts move charge from anions to cations, so they compare only between sites with like neighbours, and to about 0.03 electron. So small an imbalance says little about the gradient.", "At Ba, a coarser mesh of k-points may change the gradient by up to a quarter, or by 0.04 × 10²¹ V/m² where it is small.", "The remaining notes are on the crystal's structure and ground state.", "Learned potentials relaxed some other structures of this formula and put them higher, and DFT didn't calculate them, so one may still be lower."]}, "run_times": {"this_property": ["r²SCAN single point with electric field gradients, 2 runs (6 atoms): 6 s (1,152 k-points) and 10 s (2,048 k-points) on 16 vCPUs (AMD EPYC).", "r²SCAN single point (6 atoms, 500 k-points): 15 s on 4 vCPUs (AMD EPYC).", "Together these used 5.3 vCPU-minutes."]}}